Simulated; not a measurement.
{"formula": "ScCuAuZn", "space_group": "F-43m", "property": "orbital make-up of the electronic states", "method": {"name": "r²SCAN, with Löwdin's projections of the states", "program": "our DFT code", "known_error": "In our tests on 61 crystals, our DFT code and VASP agreed within 0.05 eV on a centre and 1 point on a share nine times in ten, but another choice of orbitals often changes a share by 10 to 60% of itself, and typically moves a centre by 0.1 eV, or by 0.3 for an early metal's d and 0.7 for a metal's p."}, "notes": ["Our DFT code projects the states on free atoms' orbitals, made orthogonal by Löwdin's method, and our own script averages over energy, so counts and shares are approximate.", "A shell's centre is the mean energy of the middle 80% of its filled states, over all its element's atoms, and its marks are the means around their 10% and 90% points. Its count includes its share of the bonds, so a formally empty shell has one too.", "In our tests against measurement (in arXiv:1505.05245 and arXiv:2007.11150), r²SCAN put the d states of Zn and Cd 1.6 to 3.2 eV too high.", "Energies are from the Fermi level, and states are counted down to −12 eV, or −17 for Sc 3d and Zn 3d. A shell may have gaps between its marks, so its centre is a mean and needn't be a level. Weight in a distant band can pull a mark far out, and the centre too.", "Densities of states are of both spins, and are converged to about 5%, except beside narrow peaks and in dips. Those at the Fermi level are averaged over about 0.1 eV, so beside a steep edge they take in its tail.", "The rest of the states lies in shells that aren't named, such as most elements' outer s, or in no orbital, as between the atoms. Most metals' empty p shells aren't projected on, so their neighbours' counts and shares take in part of that weight.", "The d shell of Sc is wide enough to take in part of the neighbours' states, so its weight in the filled states and at the Fermi level can be too high.", "These states are calculated without spin–orbit coupling, which would split Au 5d."], "structure": {"cell": {"a": 6.347}, "sites": [["Sc", "4a", 0, 0, 0], ["Cu", "4c", 0.25, 0.25, 0.25], ["Au", "4d", 0.75, 0.75, 0.75], ["Zn", "4b", 0.5, 0.5, 0.5]], "relaxed_in": "r²SCAN", "starting_structure": "a calculated one from the Open Quantum Materials Database"}, "values": {"filled_shells": {"Sc 3d": {"electrons_per_atom": 2.1, "centre_eV": -2.4, "lower_mark_eV": -6.1, "upper_mark_eV": -0.2}, "Cu 3d": {"electrons_per_atom": 9.8, "centre_eV": -3.07, "lower_mark_eV": -3.8, "upper_mark_eV": -2.5}, "Au 5d": {"electrons_per_atom": 9.6, "centre_eV": -5.34, "lower_mark_eV": -6.5, "upper_mark_eV": -4.2}, "Zn 3d": {"electrons_per_atom": 10.0, "centre_eV": -7.41, "lower_mark_eV": -7.6, "upper_mark_eV": -6.7}}, "states_at_the_fermi_level_per_eV_per_atom": 0.5, "mean_states_per_eV_per_atom_in_ranges_from_the_fermi_level": {"−1.5 to 0 eV": 0.42, "−0.3 to 0 eV": 0.48, "0 to 0.3 eV": 0.53, "0 to 1.5 eV": 0.34}, "shares_at_the_fermi_level_percent": {"Sc 3d": 54, "Cu 3d": 6, "Au 5d": 4, "the rest": 36}, "states_at_the_fermi_level_per_eV_per_atom_of_its_element": {"Sc 3d": 1.08, "Cu 3d": 0.11, "Au 5d": 0.082, "Zn 3d": 0.009}}, "ground_state": {"method": "r²SCAN", "program": "our DFT code", "energy_above_hull_meV_per_atom": 72, "magnetic_order": "none"}, "notes_on_the_results": {"notes": ["Within 1.5 eV of the Fermi level the density of states, per eV and atom and averaged over about 0.1 eV, is highest (0.54) at +0.25 eV. Within 1.5 eV of the Fermi level it is lowest (0.19) at +0.95 eV."]}, "run_times": {"this_property": ["Our DFT code, r²SCAN single point with density of states (4 atoms, 10×10×10 k-mesh, 18×18×18 k-mesh for the density of states): 19 s on 4 vCPUs (AMD EPYC)."]}}